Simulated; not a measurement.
{"formula": "Sr2TmRuO6", "space_group": "P2_1/c", "property": "lattice thermal conductivity", "of": {"temperature_K": 300}, "method": {"name": "the phonons' Boltzmann equation with three-phonon, four-phonon and isotope scattering but none by spins, and wave-like tunnelling between branches, on forces from r²SCAN", "program": "Our DFT code, phono3py 4.13 and FourPhonon 1.3, with our own scripts for the force constants", "known_error": "In our test of r²SCAN near 300 K on 44 crystals that are bonded in three dimensions, it lay typically 13% above single crystals' measured values and 50% above polycrystals', and one in ten was off by a factor of 2. None of those was a metal or a magnet, or held hydrogen."}, "notes": ["The crystal is taken as perfectly ordered, and any mixing of its elements on one kind of site, as in a solid solution, would usually lower the conductivity, and greatly if their masses differ widely.", "The conductivity is a mean over directions, for the perfect lattice as it is at 0 K, whether or not that survives to this temperature.", "The force constants were fitted to the forces in 70 randomly displaced supercells, with Born charges found by perturbation theory in our DFT code with PBEsol+U, on the crystal as relaxed in that, with a U of 3.5 eV on Ru.", "The forces are those of the antiferromagnetic state that was calculated, at 0 K. Heat that the spins carry is left out, and so is their scattering of phonons. That scattering would lower the lattice's part, above all where the spins are disordered. In our test at 300 K, MnF₂, MnO and MnTe, and NiO and Fe₂O₃ with a U, came out at 0.7 to 1.4 times their measured conductivities, but Cr₂O₃ at 3.4 times.", "The strongest bonds set the cubic forces' share, which says little of a loosely held atom.", "The carriers' medians are weighted by the heat that each mode carries, and that of the free path needn't be the product of the other two. These medians follow whichever modes still carry the heat, so more scattering can raise them.", "Branches are counted from the lowest at each wavevector.", "The phonons' mesh has 315 wavevectors, and a listed mode's share of the heat is that of all its equivalent wavevectors together. The modes nearest Γ also stand for the longer waves that the mesh misses, so their shares, and those of the lowest frequencies, depend on the mesh.", "Tunnelling between branches is in the conductivity, and is left out of the shares of the heat and of the medians.", "The 4f levels of Tm, which scatter phonons and hold heat in a real crystal, are left out.", "The heat capacity and the diffusivity too are the vibrations' alone.", "Wavevectors q are in the reciprocal axes of the conventional cell.", "Our tests of these vibrations against measurement had no crystal with a partly filled 4f shell in the core.", "The remaining notes are on the crystal's structure and ground state.", "Tm is calculated as trivalent, with its 4f electrons held in the core, so their moment and levels are left out. Its PAW file is pslibrary's, regenerated with an added f projector that was set by agreement with VASP.", "Tm's empty 4f level may really lie below the conduction band, and narrow the gap.", "r²SCAN can choose the wrong magnetic order, or give one to a crystal that really has none."], "caution": "The crystal's structure or ground state is in some doubt; see the notes after the results.", "values": {"conductivity_W_per_m_K": 3.4, "conductivity_by_axis_W_per_m_K": {"a": 3.2, "b": 3.3, "c": 3.4}, "principal_conductivities_W_per_m_K": [3.2, 3.3, 3.6], "isotopically_pure_conductivity_W_per_m_K": 3.4, "conductivity_in_100_nm_grains_W_per_m_K": 2.6, "conductivity_by_axis_within_one_100_nm_grain_W_per_m_K": {"a": 2.5, "b": 2.6, "c": 2.6}, "frequency_below_which_heat_is_carried_in_100_nm_grains_cm-1": {"50%": 72, "90%": 204}, "percent_of_heat_by_the_lowest_three_branches_in_100_nm_grains": 54, "lattice_thermal_diffusivity_mm2_per_s": 1.3, "isochoric_heat_capacity_MJ_per_m3_K": 2.51, "heat_carriers": {"median_free_path_nm": 21, "median_speed_km_per_s": 2.7, "median_lifetime_ps": 6.9, "percent_of_heat_capacity_that_carries_half_the_heat": 0.69}, "frequency_below_which_heat_is_carried_cm-1": {"50%": 61, "90%": 172}, "percent_of_heat_by_frequency_cm-1": {"0 to 50": 40, "50 to 100": 30, "100 to 150": 14, "150 to 200": 8, "200 to 250": 2, "250 to 300": 1, "over 300": 4}, "percent_of_heat_by_branch": {"1": 23, "2": 19, "3": 23, "4": 2, "5": 2, "6": 1, "7 to 60": 30}, "modes_that_carry_the_most_heat": [{"branch": 3, "at": "q = (1/9, 0, −1/5)", "equivalent_wavevectors": 2, "frequency_cm-1": 45, "speed_km_per_s": 5.8, "lifetime_ps": 23, "percent_of_heat": 4.2}, {"branch": 3, "at": "q = (1/9, 0, 0)", "equivalent_wavevectors": 2, "frequency_cm-1": 46, "speed_km_per_s": 5.6, "lifetime_ps": 19, "percent_of_heat": 3.5}, {"branch": 3, "at": "q = (0, 0, 1/5)", "equivalent_wavevectors": 2, "frequency_cm-1": 53, "speed_km_per_s": 6.1, "lifetime_ps": 15, "percent_of_heat": 3.3}, {"branch": 3, "at": "q = (0, 1/7, 0)", "equivalent_wavevectors": 2, "frequency_cm-1": 48, "speed_km_per_s": 5.5, "lifetime_ps": 13, "percent_of_heat": 2.7}, {"branch": 3, "at": "q = (1/9, 1/7, −1/5)", "equivalent_wavevectors": 4, "frequency_cm-1": 68, "speed_km_per_s": 5.5, "lifetime_ps": 8.2, "percent_of_heat": 2.6}, {"branch": 3, "at": "q = (0, 1/7, 1/5)", "equivalent_wavevectors": 4, "frequency_cm-1": 68, "speed_km_per_s": 5.3, "lifetime_ps": 8.6, "percent_of_heat": 2.5}, {"branch": 2, "at": "q = (0, 1/7, 0)", "equivalent_wavevectors": 2, "frequency_cm-1": 31, "speed_km_per_s": 3.5, "lifetime_ps": 24, "percent_of_heat": 2.0}, {"branch": 1, "at": "q = (0, 0, 1/5)", "equivalent_wavevectors": 2, "frequency_cm-1": 26, "speed_km_per_s": 3.0, "lifetime_ps": 37, "percent_of_heat": 2.0}], "heat_capacity_weighted_anharmonic_linewidth_percent_of_frequency": 2.7, "cubic_forces_at_classical_thermal_displacements_percent_of_harmonic": 15, "four_phonon_percent_of_heat_carrying_phonons_scattering": 10, "tunnelling_percent_of_conductivity": 12}, "structure": {"cell": {"a": 5.738, "b": 5.754, "c": 9.916, "beta": 125.09}, "sites": [["Sr", "4e", 0.2568, 0.0283, 0.7508], ["Tm", "2a", 0, 0, 0], ["Ru", "2d", 0.5, 0, 0.5], ["O", "4e", 0.1979, 0.0135, 0.2642], ["O", "4e", 0.2677, 0.7055, 0.0346], ["O", "4e", 0.3321, 0.2313, 0.0355]], "relaxed_in": "r²SCAN", "starting_structure": "a calculated one from the Materials Project"}, "ground_state": {"method": "r²SCAN", "program": "our DFT code", "energy_above_hull_meV_per_atom": 0, "magnetic_order_without_4f_moments": "antiferromagnetic"}, "notes_on_the_results": {"notes": ["The direction of the lowest principal value lies 11° from a.", "The conductivity would be 10% higher without four-phonon scattering, and unchanged in the relaxation-time approximation.", "Our own correction for the longest sound waves, which phono3py's mesh samples poorly, gives 15% of the conductivity.", "The grains' walls are taken to scatter every phonon. The conductivity in grains includes 0.41 W/(m K) of tunnelling, which was calculated again with the walls' scattering added to the modes' widths. The values by axis within one grain include tunnelling.", "Tunnelling isn't calculated again for the mean values without four-phonon scattering and with one isotope of each element, but is held at 0.41 W/(m K).", "By the fitted force constants, the lowest optical mode at Γ is 85 cm⁻¹, with 48% of its kinetic energy on Sr, 33% on Tm and 11% on O; and the lowest mode of the waves that double the cell, at q = (0, 0, 1/2), is 58 cm⁻¹, with 40% of its kinetic energy on Sr, 33% on Tm, 14% on O and 13% on Ru. A mode can be low because its atoms are heavy, so these shares needn't show which atom is held most loosely.", "A separate calculation of its harmonic spectrum, by frozen waves, found no imaginary mode at its own wavevectors.", "The remaining notes are on the crystal's structure and ground state.", "Without a U, the gap in r²SCAN of a compound with moments on an open d shell can be several times too narrow.", "The ground state leaves out spin–orbit coupling, which is strong on Ru, and can change or remove the moments, and with them the order and any gap."]}, "run_times": {"this_property": ["Drawing of randomly displaced supercells: 2 s on 4 vCPUs (AMD EPYC).", "Our DFT code, r²SCAN single point, 74 runs (spin-polarised): from 17 s (60 atoms, 2×2×2 k-mesh) to 88 s (100 atoms, 12 k-points) on 16 vCPUs, summing to 48 min.", "Our DFT code, PBEsol+U single point (20 atoms, 36 k-points, spin-polarised): 31 s on 4 vCPUs (AMD EPYC).", "Our DFT code, PBEsol+U single point (20 atoms, 150 k-points, spin-polarised): 33 s on 16 vCPUs (AMD EPYC).", "Our DFT code, PBEsol+U relaxation (20 atoms, 36 k-points, spin-polarised, 8 steps): 73 s on 16 vCPUs (AMD EPYC).", "Our DFT code, PBEsol+U single point with band energies, 2 runs (20 atoms, 150 k-points, spin-polarised): 35 s (bands at 29 k-points) and 46 s (bands at 147 k-points) on 16 vCPUs (AMD EPYC).", "Our DFT code, PBEsol+U DFPT permittivity and Born charges with their ground state (20 atoms, 96 k-points, 384-point k-mesh for the field's response in a reduced basis, spin-polarised): 6.5 min on 32 vCPUs (AMD EPYC).", "phono3py and FourPhonon, phonon Boltzmann transport with three-phonon scattering and randomly sampled four-phonon processes, after a fit of force constants to given forces (20 atoms, 315 three-phonon q-points): 5.3 min on 16 vCPUs (AMD EPYC).", "Together these used 19 vCPU-hours."]}}